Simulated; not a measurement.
{"formula": "CsMnO4", "space_group": "Pnma", "property": "infrared spectrum", "method": {"name": "r²SCAN, from the harmonic vibrations at Γ and the Born charges", "program": "dft", "known_error": "In our tests of r²SCAN on 200 measured infrared and Raman lines of 41 crystals, half of the frequencies were within 1.6% and nine in ten within 7%, soft ones worst, but no intensity was compared with a measurement."}, "notes": ["By symmetry, the optical modes are 11Ag + 7B1g + 11B2g + 7B3g, seen in Raman spectra alone; 10B1u + 6B2u + 10B3u, seen in infrared spectra alone; and 7Au, seen in neither.", "Only a few kinds of bond are examined in naming a mode's motion, so it may also stretch others.", "The lines are at their harmonic, transverse frequencies. Stability away from Γ wasn't calculated. Intensities are areas, averaged over directions and for a mole of the formula as it's written. A relative one has the largest as 100, and is null where symmetry forbids the line. Brackets give the direction of the field that is absorbed. Only the main shares of the kinetic energy are given.", "The remaining notes are on the crystal's structure and ground state.", "The gap in r²SCAN is typically 20 to 30% too narrow, by our tests."], "caution": "Some of these results are doubtful; see the notes after them.", "values": {"infrared_active_lines": 26, "strongest_line_cm-1": 965, "its_intensity_km_per_mol": 440, "total_intensity_km_per_mol": 1368, "highest_polar_longitudinal_frequency_cm-1": 1021, "lines": [{"frequency_cm-1": 22, "symmetry": "Ag", "relative_intensity": null, "raman_active": true, "kinetic_energy": "O 50%, Cs 28%, Mn 22%"}, {"frequency_cm-1": 39, "symmetry": "B1g", "relative_intensity": null, "raman_active": true, "kinetic_energy": "Cs 67%, O 17%, Mn 16%"}, {"frequency_cm-1": 40, "symmetry": "Au", "relative_intensity": null, "raman_active": false, "kinetic_energy": "O 47%, Mn 28%, Cs 25%", "motion": "shifts MnO₄ groups"}, {"frequency_cm-1": 42, "symmetry": "B2g", "relative_intensity": null, "raman_active": true, "kinetic_energy": "Cs 50%, O 27%, Mn 23%"}, {"frequency_cm-1": 42, "symmetry": "Ag", "relative_intensity": null, "raman_active": true, "kinetic_energy": "Cs 71%, O 18%"}, {"frequency_cm-1": 44, "symmetry": "B3g", "relative_intensity": null, "raman_active": true, "kinetic_energy": "Cs 89%"}, {"frequency_cm-1": 51, "symmetry": "B3u (∥ a)", "relative_intensity": 3, "raman_active": false, "kinetic_energy": "O 44%, Cs 42%"}, {"frequency_cm-1": 52, "symmetry": "B2u (∥ b)", "relative_intensity": 4, "raman_active": false, "kinetic_energy": "O 52%, Cs 32%, Mn 15%"}, {"frequency_cm-1": 54, "symmetry": "Au", "relative_intensity": null, "raman_active": false, "kinetic_energy": "Cs 72%, O 19%"}, {"frequency_cm-1": 60, "symmetry": "B3u (∥ a)", "relative_intensity": 0, "raman_active": false, "kinetic_energy": "O 51%, Mn 25%, Cs 24%"}, {"frequency_cm-1": 61, "symmetry": "B1u (∥ c)", "relative_intensity": 0, "raman_active": false, "kinetic_energy": "Cs 54%, O 33%"}, {"frequency_cm-1": 65, "symmetry": "B2g", "relative_intensity": null, "raman_active": true, "kinetic_energy": "O 59%, Mn 23%, Cs 19%"}, {"frequency_cm-1": 65, "symmetry": "Ag", "relative_intensity": null, "raman_active": true, "kinetic_energy": "Cs 71%, O 22%"}, {"frequency_cm-1": 67, "symmetry": "B3g", "relative_intensity": null, "raman_active": true, "kinetic_energy": "O 53%, Mn 43%", "motion": "shifts MnO₄ groups"}, {"frequency_cm-1": 72, "symmetry": "B1g", "relative_intensity": null, "raman_active": true, "kinetic_energy": "O 43%, Cs 30%, Mn 27%", "motion": "shifts MnO₄ groups"}, {"frequency_cm-1": 74, "symmetry": "B1u (∥ c)", "relative_intensity": 0, "raman_active": false, "kinetic_energy": "Cs 43%, O 39%, Mn 18%"}, {"frequency_cm-1": 78, "symmetry": "B3u (∥ a)", "relative_intensity": 0, "raman_active": false, "kinetic_energy": "Cs 56%, O 25%, Mn 19%"}, {"frequency_cm-1": 80, "symmetry": "Ag", "relative_intensity": null, "raman_active": true, "kinetic_energy": "O 54%, Mn 37%", "motion": "shifts MnO₄ groups"}, {"frequency_cm-1": 84, "symmetry": "B2g", "relative_intensity": null, "raman_active": true, "kinetic_energy": "Cs 95%"}, {"frequency_cm-1": 85, "symmetry": "B2g", "relative_intensity": null, "raman_active": true, "kinetic_energy": "O 37%, Cs 32%, Mn 32%", "motion": "shifts MnO₄ groups"}, {"frequency_cm-1": 87, "symmetry": "B1u (∥ c)", "relative_intensity": 6, "raman_active": false, "kinetic_energy": "Cs 49%, O 27%, Mn 23%"}, {"frequency_cm-1": 102, "symmetry": "Au", "relative_intensity": null, "raman_active": false, "kinetic_energy": "O 91%", "motion": "turns MnO₄ groups"}, {"frequency_cm-1": 103, "symmetry": "B3g", "relative_intensity": null, "raman_active": true, "kinetic_energy": "O 99%", "motion": "turns MnO₄ groups"}, {"frequency_cm-1": 107, "symmetry": "B2u (∥ b)", "relative_intensity": 3, "raman_active": false, "kinetic_energy": "O 77%, Cs 15%", "motion": "turns MnO₄ groups"}, {"frequency_cm-1": 109, "symmetry": "B3g", "relative_intensity": null, "raman_active": true, "kinetic_energy": "O 93%", "motion": "turns MnO₄ groups"}, {"frequency_cm-1": 109, "symmetry": "B1g", "relative_intensity": null, "raman_active": true, "kinetic_energy": "O 94%", "motion": "turns MnO₄ groups"}, {"frequency_cm-1": 112, "symmetry": "B1g", "relative_intensity": null, "raman_active": true, "kinetic_energy": "O 100%", "motion": "turns MnO₄ groups"}, {"frequency_cm-1": 116, "symmetry": "Au", "relative_intensity": null, "raman_active": false, "kinetic_energy": "O 97%", "motion": "turns MnO₄ groups"}, {"frequency_cm-1": 116, "symmetry": "B2g", "relative_intensity": null, "raman_active": true, "kinetic_energy": "O 79%, Mn 17%", "motion": "turns MnO₄ groups"}, {"frequency_cm-1": 117, "symmetry": "Ag", "relative_intensity": null, "raman_active": true, "kinetic_energy": "O 63%, Cs 20%, Mn 17%"}, {"frequency_cm-1": 117, "symmetry": "B3u (∥ a)", "relative_intensity": 5, "raman_active": false, "kinetic_energy": "O 62%, Cs 25%"}, {"frequency_cm-1": 118, "symmetry": "B1u (∥ c)", "relative_intensity": 0, "raman_active": false, "kinetic_energy": "O 82%, Mn 17%", "motion": "turns MnO₄ groups"}, {"frequency_cm-1": 123, "symmetry": "B2u (∥ b)", "relative_intensity": 0, "raman_active": false, "kinetic_energy": "O 100%", "motion": "turns MnO₄ groups"}, {"frequency_cm-1": 373, "symmetry": "B1u (∥ c)", "relative_intensity": 0, "raman_active": false, "kinetic_energy": "O 99%", "motion": "bends MnO₄ groups"}, {"frequency_cm-1": 374, "symmetry": "B2g", "relative_intensity": null, "raman_active": true, "kinetic_energy": "O 99%", "motion": "bends MnO₄ groups"}, {"frequency_cm-1": 375, "symmetry": "Ag", "relative_intensity": null, "raman_active": true, "kinetic_energy": "O 100%", "motion": "bends MnO₄ groups"}, {"frequency_cm-1": 378, "symmetry": "B3u (∥ a)", "relative_intensity": 0, "raman_active": false, "kinetic_energy": "O 99%", "motion": "bends MnO₄ groups"}, {"frequency_cm-1": 379, "symmetry": "B1g", "relative_intensity": null, "raman_active": true, "kinetic_energy": "O 100%", "motion": "bends MnO₄ groups"}, {"frequency_cm-1": 380, "symmetry": "B3g", "relative_intensity": null, "raman_active": true, "kinetic_energy": "O 100%", "motion": "bends MnO₄ groups"}, {"frequency_cm-1": 380, "symmetry": "B2u (∥ b)", "relative_intensity": 0, "raman_active": false, "kinetic_energy": "O 100%", "motion": "bends MnO₄ groups"}, {"frequency_cm-1": 382, "symmetry": "Au", "relative_intensity": null, "raman_active": false, "kinetic_energy": "O 100%", "motion": "bends MnO₄ groups"}, {"frequency_cm-1": 419, "symmetry": "B2u (∥ b)", "relative_intensity": 0, "raman_active": false, "kinetic_energy": "O 77%, Mn 23%", "motion": "bends MnO₄ groups"}, {"frequency_cm-1": 419, "symmetry": "Au", "relative_intensity": null, "raman_active": false, "kinetic_energy": "O 77%, Mn 23%", "motion": "bends MnO₄ groups"}, {"frequency_cm-1": 420, "symmetry": "B1u (∥ c)", "relative_intensity": 0, "raman_active": false, "kinetic_energy": "O 79%, Mn 21%", "motion": "bends MnO₄ groups"}, {"frequency_cm-1": 424, "symmetry": "B2g", "relative_intensity": null, "raman_active": true, "kinetic_energy": "O 79%, Mn 21%", "motion": "bends MnO₄ groups"}, {"frequency_cm-1": 426, "symmetry": "B3u (∥ a)", "relative_intensity": 0, "raman_active": false, "kinetic_energy": "O 78%, Mn 22%", "motion": "bends MnO₄ groups"}, {"frequency_cm-1": 426, "symmetry": "B1g", "relative_intensity": null, "raman_active": true, "kinetic_energy": "O 78%, Mn 22%", "motion": "bends MnO₄ groups"}, {"frequency_cm-1": 427, "symmetry": "Ag", "relative_intensity": null, "raman_active": true, "kinetic_energy": "O 79%, Mn 21%", "motion": "bends MnO₄ groups"}, {"frequency_cm-1": 427, "symmetry": "B3g", "relative_intensity": null, "raman_active": true, "kinetic_energy": "O 78%, Mn 22%", "motion": "bends MnO₄ groups"}, {"frequency_cm-1": 432, "symmetry": "B1u (∥ c)", "relative_intensity": 0, "raman_active": false, "kinetic_energy": "O 79%, Mn 21%", "motion": "bends MnO₄ groups"}, {"frequency_cm-1": 434, "symmetry": "B3u (∥ a)", "relative_intensity": 1, "raman_active": false, "kinetic_energy": "O 78%, Mn 22%", "motion": "bends MnO₄ groups"}, {"frequency_cm-1": 434, "symmetry": "Ag", "relative_intensity": null, "raman_active": true, "kinetic_energy": "O 79%, Mn 21%", "motion": "bends MnO₄ groups"}, {"frequency_cm-1": 435, "symmetry": "B2g", "relative_intensity": null, "raman_active": true, "kinetic_energy": "O 80%, Mn 20%", "motion": "bends MnO₄ groups"}, {"frequency_cm-1": 936, "symmetry": "B3u (∥ a)", "relative_intensity": 0, "raman_active": false, "kinetic_energy": "O 100%", "motion": "stretches Mn–O symmetrically"}, {"frequency_cm-1": 936, "symmetry": "Ag", "relative_intensity": null, "raman_active": true, "kinetic_energy": "O 100%", "motion": "stretches Mn–O symmetrically"}, {"frequency_cm-1": 936, "symmetry": "B1u (∥ c)", "relative_intensity": 0, "raman_active": false, "kinetic_energy": "O 100%", "motion": "stretches Mn–O symmetrically"}, {"frequency_cm-1": 937, "symmetry": "B2g", "relative_intensity": null, "raman_active": true, "kinetic_energy": "O 100%", "motion": "stretches Mn–O symmetrically"}, {"frequency_cm-1": 965, "symmetry": "Au", "relative_intensity": null, "raman_active": false, "kinetic_energy": "O 68%, Mn 32%", "motion": "stretches Mn–O antisymmetrically"}, {"frequency_cm-1": 965, "symmetry": "B2u (∥ b)", "relative_intensity": 100, "raman_active": false, "kinetic_energy": "O 68%, Mn 32%", "motion": "stretches Mn–O antisymmetrically"}, {"frequency_cm-1": 973, "symmetry": "Ag", "relative_intensity": null, "raman_active": true, "kinetic_energy": "O 68%, Mn 32%", "motion": "stretches Mn–O antisymmetrically"}, {"frequency_cm-1": 974, "symmetry": "B1g", "relative_intensity": null, "raman_active": true, "kinetic_energy": "O 68%, Mn 32%", "motion": "stretches Mn–O antisymmetrically"}, {"frequency_cm-1": 975, "symmetry": "B3u (∥ a)", "relative_intensity": 55, "raman_active": false, "kinetic_energy": "O 68%, Mn 32%", "motion": "stretches Mn–O antisymmetrically"}, {"frequency_cm-1": 976, "symmetry": "B3g", "relative_intensity": null, "raman_active": true, "kinetic_energy": "O 68%, Mn 32%", "motion": "stretches Mn–O antisymmetrically"}, {"frequency_cm-1": 979, "symmetry": "B1u (∥ c)", "relative_intensity": 89, "raman_active": false, "kinetic_energy": "O 69%, Mn 31%", "motion": "stretches Mn–O antisymmetrically"}, {"frequency_cm-1": 988, "symmetry": "B2g", "relative_intensity": null, "raman_active": true, "kinetic_energy": "O 67%, Mn 33%", "motion": "stretches Mn–O antisymmetrically"}, {"frequency_cm-1": 992, "symmetry": "Ag", "relative_intensity": null, "raman_active": true, "kinetic_energy": "O 68%, Mn 32%", "motion": "stretches Mn–O antisymmetrically"}, {"frequency_cm-1": 995, "symmetry": "B3u (∥ a)", "relative_intensity": 40, "raman_active": false, "kinetic_energy": "O 68%, Mn 32%", "motion": "stretches Mn–O antisymmetrically"}, {"frequency_cm-1": 1001, "symmetry": "B2g", "relative_intensity": null, "raman_active": true, "kinetic_energy": "O 68%, Mn 32%", "motion": "stretches Mn–O antisymmetrically"}, {"frequency_cm-1": 1018, "symmetry": "B1u (∥ c)", "relative_intensity": 2, "raman_active": false, "kinetic_energy": "O 68%, Mn 32%", "motion": "stretches Mn–O antisymmetrically"}]}, "structure": {"cell": {"a": 10.042, "b": 5.742, "c": 7.973}, "sites": [["Cs", "4c", 0.1954, 0.25, 0.1483], ["Mn", "4c", 0.04, 0.25, 0.7103], ["O", "4c", 0.126, 0.25, 0.5424], ["O", "4c", 0.3846, 0.25, 0.8312], ["O", "8d", 0.0751, 0.0238, 0.8184]], "relaxed_in": "r²SCAN", "starting_structure": "a measured one from the Crystallography Open Database"}, "ground_state": {"method": "r²SCAN", "program": "dft", "energy_above_hull_meV_per_atom": 0, "magnetic_order": "none"}, "notes_on_the_results": {"notes": ["The second strongest line, at 979 cm⁻¹, is 89% as strong as the strongest, so a small error could make them change places.", "The Born charges, as means over directions and each element's atoms, are 1.41 for Cs, 2.32 for Mn and −0.93 for O. A line's dipole needn't follow from the mean Born charges, since their principal values run from −2.01 to −0.35 for O.", "The lowest vibration at Γ, at 22 cm⁻¹, is too near zero to tell whether the crystal would distort."]}, "run_times": {"this_property": ["r²SCAN DFPT Γ-point phonons, permittivity and Born charges with their ground state (24 atoms, 36 k-points, further k-points of its own for the field's response): 66 s on 16 vCPUs (AMD EPYC)."]}}